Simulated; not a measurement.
{"material": "amorphous SiO₂/largely crystalline HfO₂ with an oxide layer of 75% Ge and 25% Po", "family": "dipole layers between amorphous silica and largely crystalline hafnia", "design": {"dopant": "Po", "codopant": "Ge", "share": 75}, "added_cations_1e14_per_cm2": {"Ge": 5.44, "Po": 1.81}, "method": "Learned potentials made this structure. NEP89 quenched the two films, and PET-MAD relaxed them, and then, with every mass set to 25 u, melted the middle of the stack at 5000 K, held it at 3200 K for 4.5 ps, cooled it to 1400 K in 9 ps and then to 100 K, and relaxed it. r²SCAN at 500 eV (PAW, Γ point, dipole correction) then relaxed it for up to 12 steps, towards 0.12 eV/Å. Atoms tagged 0 stayed where the potentials put them, and those tagged 2 moved as one body. The undoped stacks' and crystalline oxides' values were calculated beforehand in the DFT code, with the same PAW files. A threshold shift is the vacuum step of a blank, which is the same stack with a layer of HfO₂, less this stack's.", "check_against_measurements": "This method missed its check: for six elements, differences between mean shifts were 0.32 V off, where 0.25 was allowed and predicting no change gives 0.44. That supports a large change's direction, and not its size. The other quantities are unchecked. No measured shift was compared for Ge. No measured shift was compared for Po.", "limits": "There is no silicon channel, gate metal or fixed charge, and the layer was put at the interface by hand. The potentials have no explicit long-range electrostatics. PET-MAD's energies favour large dipoles more than r²SCAN's do, so it probably exaggerates differences between layers. The slab's free faces can set its gap. The melt's height is fixed by an assumed volume for each oxide, which the added thickness mostly repeats.", "note": "This is one small glass. Its step scatters from glass to glass by 0.6 to 1.2 V, depending on the layer, so only the mean of many is a prediction. A state's shares are as the DFT code divides it among the atoms, and another division would give other shares.", "zero_of_the_shifts": "The blank only adds HfO₂ to HfO₂, which should shift nothing, yet its vacuum step lies 0.26 ± 0.05 V from that of the stack with no layer, for an unknown cause. So the zero of these shifts is unsure by about that much, and those from the blank were mostly more negative than the measured ones.", "threshold_shift_of_all_cells_V": {"mean": -0.609, "standard_error": 0.074, "cells": 126, "mean_from_the_stack_with_no_layer": -0.348}, "r2SCAN": {"vacuum_step_hafnia_less_silica_eV": -0.717, "slab_gap_eV": 2.394, "highest_filled_state_shares": {"O": 0.95, "Si": 0.0, "Hf": 0.04, "Ge": 0.01, "Po": 0.0}, "lowest_empty_state_shares": {"O": 0.43, "Si": 0.04, "Hf": 0.0, "Ge": 0.0, "Po": 0.53}, "threshold_shift_V": -1.124, "largest_force_left_eV_per_angstrom": 0.075, "dopants": {"Ge": {"effective_coordination_number": 4.12, "oxygen_bond_angstrom": 1.772, "share_of_its_oxygens_on_Si": 0.38, "share_of_its_oxygens_on_Hf": 0.46}, "Po": {"effective_coordination_number": 3.38, "oxygen_bond_angstrom": 2.074, "share_of_its_oxygens_on_Si": 0.5, "share_of_its_oxygens_on_Hf": 0.12}}, "Si_O_Si_bridges": 41, "oxygens_on_one_Si": 14, "O_O_bonds": 0}, "structure_from_the_learned_potentials": {"cell_angstrom": [10.5, 10.5, 29.0], "elements": "O Si O Si O O Si Si O Si O Si O O O O Si O O O O Si Si O O O Si O O O O O Si O O O O Si O O O O Si O O Si Si Si O O O Si O O Si O O O O O O Si Si O O O O O Si Si Si Si O Hf O O Hf O O O Hf Hf O O O Hf O Hf O Hf O O Hf O O O O Hf O O O O O Hf Hf O O Hf Hf O O Hf Hf O Hf O O Hf O O O O O O O O Hf O Hf O Hf O O O O O O Hf O O O Hf Hf Hf O O O O Ge Po O Ge Ge O O O O O Ge O Po O O O O Ge Ge O", "tags": "001110000111110001010111100110010101011101101011111100110110000000000011112222222112121111212222121111112121222222222121111222211122121211112111111111111111111111111111", "positions_angstrom": [[10.264, 2.8, 5.281], [2.263, 7.018, 6.825], [2.356, 1.359, 12.33], [7.919, 2.332, 10.6], [3.793, 7.49, 10.792], [3.798, 2.827, 8.07], [10.419, 5.594, 7.32], [8.931, 3.667, 5.789], [3.517, 6.931, 5.822], [4.634, 8.559, 11.697], [2.154, 2.308, 9.869], [3.718, 2.302, 9.59], [7.148, 5.634, 12.291], [3.665, 9.646, 12.406], [2.628, 7.058, 8.406], [5.298, 7.05, 7.646], [6.586, 6.3, 8.238], [9.497, 8.918, 9.745], [7.691, 7.498, 8.303], [8.792, 6.332, 10.338], [1.378, 5.684, 6.642], [1.318, 1.803, 11.146], [3.865, 0.874, 16.091], [9.209, 2.188, 9.643], [0.5, 0.481, 10.646], [4.754, 1.205, 6.129], [3.985, 2.627, 6.466], [4.247, 0.794, 9.784], [0.587, 5.213, 13.34], [5.816, 10.239, 8.099], [1.142, 0.468, 5.911], [5.427, 7.768, 12.869], [9.658, 3.0, 8.351], [8.864, 3.966, 14.1], [2.437, 2.69, 5.917], [0.373, 4.157, 15.916], [10.167, 6.987, 8.097], [7.459, 5.44, 10.743], [0.725, 3.271, 11.64], [5.681, 9.34, 10.688], [7.506, 3.908, 5.003], [1.397, 8.388, 10.417], [5.709, 0.111, 9.682], [3.308, 9.922, 7.221], [8.383, 2.205, 12.124], [5.055, 7.336, 6.059], [0.496, 9.605, 9.782], [9.046, 7.461, 9.175], [6.264, 5.922, 9.764], [6.287, 3.318, 13.308], [6.827, 1.21, 10.152], [1.512, 4.654, 12.084], [1.452, 8.335, 6.317], [1.031, 9.946, 8.317], [2.396, 7.124, 10.068], [2.985, 4.335, 12.764], [5.306, 8.948, 5.835], [1.749, 5.788, 10.876], [4.518, 3.148, 10.771], [5.923, 6.235, 5.193], [10.247, 4.506, 8.503], [1.723, 9.815, 6.896], [6.281, 4.722, 5.764], [6.855, 5.044, 7.254], [4.933, 3.802, 5.836], [8.547, 2.899, 7.172], [9.44, 5.187, 6.099], [0.447, 2.175, 7.766], [0.943, 2.064, 6.196], [4.836, 10.209, 6.793], [10.128, 4.825, 14.643], [7.836, 2.8, 13.541], [0.871, 8.103, 16.853], [0.498, 9.313, 18.636], [0.632, 6.35, 23.933], [0.627, 8.792, 23.995], [9.382, 2.404, 23.572], [2.378, 6.399, 21.975], [4.128, 6.349, 23.932], [2.379, 1.152, 21.991], [2.378, 7.645, 23.564], [2.877, 8.14, 16.159], [3.882, 9.795, 16.636], [9.379, 9.124, 22.182], [4.104, 10.498, 20.438], [5.881, 2.404, 23.572], [3.871, 2.473, 19.868], [5.856, 1.617, 19.933], [1.946, 4.702, 18.178], [2.396, 6.39, 19.781], [5.876, 6.403, 21.974], [3.352, 1.964, 17.186], [0.631, 4.986, 22.457], [2.379, 3.87, 22.175], [7.63, 8.792, 23.997], [0.63, 3.548, 23.991], [5.7, 0.261, 18.518], [9.379, 7.648, 23.565], [7.778, 2.534, 19.88], [4.093, 5.236, 19.807], [4.206, 7.738, 20.256], [6.525, 5.755, 17.808], [9.712, 6.362, 15.152], [9.379, 6.558, 19.851], [4.129, 10.238, 22.473], [0.572, 10.435, 20.418], [9.382, 6.4, 21.978], [7.707, 3.937, 18.367], [7.631, 10.24, 22.475], [5.881, 3.874, 22.178], [7.631, 1.106, 23.95], [2.38, 2.401, 23.573], [0.629, 10.238, 22.474], [9.383, 3.87, 22.173], [7.633, 4.986, 22.454], [0.633, 1.104, 23.949], [4.128, 8.79, 23.993], [9.564, 1.537, 19.874], [4.131, 1.104, 23.948], [5.871, 8.223, 18.346], [4.635, 4.451, 16.427], [9.014, 8.052, 17.878], [9.508, 5.462, 18.074], [5.881, 9.128, 22.185], [7.633, 3.549, 23.988], [5.88, 1.156, 21.991], [5.879, 7.646, 23.564], [8.208, 8.102, 12.978], [7.482, 9.537, 18.563], [7.426, 2.85, 16.743], [4.129, 4.986, 22.456], [2.378, 9.124, 22.182], [7.646, 5.249, 20.204], [9.38, 1.15, 21.992], [9.453, 0.068, 18.484], [7.628, 6.351, 23.928], [7.55, 0.063, 20.332], [2.332, 1.228, 19.956], [0.619, 5.361, 20.386], [0.586, 7.746, 19.793], [4.129, 3.547, 23.989], [3.911, 3.702, 18.145], [4.181, 9.231, 18.86], [5.988, 6.71, 19.743], [0.836, 2.451, 19.964], [9.676, 2.974, 18.214], [2.075, 8.607, 14.352], [2.26, 10.238, 18.535], [0.289, 4.245, 17.713], [10.289, 8.305, 13.401], [7.519, 3.876, 10.364], [5.626, 5.875, 16.239], [2.332, 10.238, 13.427], [4.399, 7.039, 15.815], [7.504, 10.322, 16.702], [7.865, 1.492, 14.471], [7.728, 7.808, 20.006], [5.796, 3.297, 18.714], [9.73, 7.702, 16.332], [5.325, 1.284, 15.526], [4.301, 2.75, 12.794], [2.916, 7.613, 18.158], [9.522, 8.983, 15.144], [6.836, 6.256, 14.978], [0.549, 10.197, 13.089], [7.043, 1.318, 16.005], [6.91, 6.997, 13.372], [2.897, 0.791, 14.762]]}, "structure_after_r2SCAN": {"cell_angstrom": [10.5, 10.5, 29.0], "elements": "O Si O Si O O Si Si O Si O Si O O O O Si O O O O Si Si O O O Si O O O O O Si O O O O Si O O O O Si O O Si Si Si O O O Si O O Si O O O O O O Si Si O O O O O Si Si Si Si O Hf O O Hf O O O Hf Hf O O O Hf O Hf O Hf O O Hf O O O O Hf O O O O O Hf Hf O O Hf Hf O O Hf Hf O Hf O O Hf O O O O O O O O Hf O Hf O Hf O O O O O O Hf O O O Hf Hf Hf O O O O Ge Po O Ge Ge O O O O O Ge O Po O O O O Ge Ge O", "tags": "001110000111110001010111100110010101011101101011111100110110000000000011112222222112121111212222121111112121222222222121111222211122121211112111111111111111111111111111", "positions_angstrom": [[10.264, 2.8, 5.281], [2.263, 7.018, 6.825], [2.254, 1.356, 12.274], [7.881, 2.321, 10.549], [3.761, 7.503, 10.77], [3.798, 2.827, 8.07], [10.419, 5.594, 7.32], [8.931, 3.667, 5.789], [3.517, 6.931, 5.822], [4.567, 8.597, 11.669], [2.109, 2.279, 9.808], [3.677, 2.279, 9.575], [7.104, 5.67, 12.28], [3.585, 9.699, 12.333], [2.628, 7.058, 8.406], [5.298, 7.05, 7.646], [6.586, 6.3, 8.238], [9.476, 8.91, 9.741], [7.691, 7.498, 8.303], [8.787, 6.324, 10.338], [1.378, 5.684, 6.642], [1.245, 1.808, 11.073], [3.724, 0.745, 15.94], [9.185, 2.177, 9.616], [0.43, 0.483, 10.599], [4.754, 1.205, 6.129], [3.985, 2.627, 6.466], [4.192, 0.767, 9.751], [0.471, 5.188, 13.205], [5.816, 10.239, 8.099], [1.142, 0.468, 5.911], [5.34, 7.816, 12.851], [9.658, 3.0, 8.351], [8.754, 3.839, 13.978], [2.437, 2.69, 5.917], [0.315, 4.083, 15.713], [10.167, 6.987, 8.097], [7.443, 5.444, 10.745], [0.67, 3.283, 11.53], [5.646, 9.36, 10.685], [7.506, 3.908, 5.003], [1.37, 8.393, 10.409], [5.668, 0.116, 9.668], [3.308, 9.922, 7.221], [8.344, 2.102, 12.051], [5.055, 7.336, 6.059], [0.466, 9.601, 9.764], [9.041, 7.45, 9.174], [6.253, 5.917, 9.757], [6.192, 3.224, 13.148], [6.768, 1.241, 10.082], [1.452, 4.655, 12.001], [1.452, 8.335, 6.317], [1.031, 9.946, 8.317], [2.37, 7.133, 10.05], [2.909, 4.338, 12.713], [5.306, 8.948, 5.835], [1.717, 5.793, 10.816], [4.441, 3.093, 10.788], [5.923, 6.235, 5.193], [10.247, 4.506, 8.503], [1.723, 9.815, 6.896], [6.281, 4.722, 5.764], [6.855, 5.044, 7.254], [4.933, 3.802, 5.836], [8.547, 2.899, 7.172], [9.44, 5.187, 6.099], [0.447, 2.175, 7.766], [0.943, 2.064, 6.196], [4.836, 10.209, 6.793], [10.006, 4.728, 14.475], [7.724, 2.676, 13.44], [0.768, 7.83, 16.646], [0.363, 9.195, 18.383], [0.511, 6.203, 23.663], [0.506, 8.645, 23.724], [9.261, 2.257, 23.302], [2.257, 6.252, 21.704], [4.007, 6.202, 23.661], [2.258, 1.005, 21.72], [2.257, 7.498, 23.293], [2.753, 7.981, 15.94], [3.773, 9.641, 16.389], [9.258, 8.977, 21.911], [3.987, 10.371, 20.163], [5.76, 2.257, 23.302], [3.758, 2.364, 19.655], [5.746, 1.482, 19.69], [1.855, 4.616, 17.948], [2.258, 6.268, 19.534], [5.755, 6.256, 21.704], [3.238, 1.816, 17.06], [0.51, 4.839, 22.186], [2.258, 3.723, 21.905], [7.509, 8.645, 23.726], [0.509, 3.401, 23.721], [5.585, 0.157, 18.244], [9.258, 7.501, 23.295], [7.673, 2.399, 19.631], [3.98, 5.115, 19.555], [4.081, 7.619, 20.02], [6.39, 5.626, 17.597], [9.504, 6.237, 14.939], [9.254, 6.452, 19.606], [4.008, 10.091, 22.202], [0.454, 10.303, 20.135], [9.261, 6.253, 21.707], [7.592, 3.804, 18.141], [7.51, 10.093, 22.205], [5.76, 3.727, 21.907], [7.51, 0.959, 23.679], [2.259, 2.254, 23.302], [0.508, 10.091, 22.203], [9.262, 3.723, 21.903], [7.512, 4.839, 22.184], [0.512, 0.958, 23.679], [4.006, 8.643, 23.723], [9.459, 1.413, 19.618], [4.01, 0.957, 23.678], [5.752, 8.086, 18.102], [4.556, 4.295, 16.18], [8.908, 7.932, 17.706], [9.42, 5.404, 17.779], [5.76, 8.981, 21.915], [7.512, 3.402, 23.717], [5.759, 1.009, 21.72], [5.758, 7.499, 23.293], [8.097, 8.194, 12.863], [7.355, 9.4, 18.321], [7.291, 2.632, 16.573], [4.008, 4.839, 22.186], [2.257, 8.978, 21.912], [7.55, 5.119, 19.933], [9.259, 1.004, 21.721], [9.322, -0.037, 18.21], [7.507, 6.204, 23.657], [7.416, -0.064, 20.07], [2.233, 1.095, 19.675], [0.475, 5.226, 20.098], [0.483, 7.627, 19.538], [4.008, 3.4, 23.718], [3.825, 3.602, 17.959], [4.071, 9.089, 18.61], [5.866, 6.586, 19.52], [0.739, 2.317, 19.689], [9.57, 2.896, 17.984], [1.938, 8.546, 14.15], [2.133, 10.077, 18.256], [0.195, 4.16, 17.511], [10.15, 8.31, 13.298], [7.519, 3.882, 10.374], [5.497, 5.761, 16.042], [2.182, 10.21, 13.32], [4.23, 6.848, 15.54], [7.323, 10.084, 16.425], [7.711, 1.331, 14.304], [7.59, 7.687, 19.79], [5.69, 3.187, 18.513], [9.608, 7.483, 16.181], [5.156, 1.171, 15.306], [4.177, 2.738, 12.791], [2.834, 7.465, 17.91], [9.45, 8.863, 15.078], [6.76, 6.305, 14.902], [0.385, 10.186, 13.01], [6.874, 1.121, 15.82], [6.838, 7.064, 13.314], [2.688, 0.752, 14.669]]}, "run_times": ["melt and quench of 2 cells with the learned potential PET-MAD, 64 runs (168 atoms): 3,401 to 5,595 s each on 4 vCPUs (AMD EPYC, Intel Xeon).", "r²SCAN relaxation, 128 runs (168 atoms): 415 to 2,333 s each on 16 vCPUs (AMD EPYC, Intel Xeon).", "HSE06 single point, 4 runs (168 atoms): 967 to 1,011 s each on 16 vCPUs (AMD EPYC)."]}